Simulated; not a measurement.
{"formula": "SnGe4Te4Se", "space_group": "R3m", "property": "surface energy and band edges", "of": {"face": "(0 0 0 1)", "terminations": ["Ge, with Te at 1.47 Å, Ge at 3.59 Å, Te at 5.06 Å, Ge at 7.17 Å, Te at 8.64 Å and Ge at 10.74 Å beneath it as cut", "Se, with Sn at 1.44 Å beneath it as cut"]}, "method": {"name": "r²SCAN+rVV10 on a slab", "program": "dft"}, "notes": ["The cut breaks 19.8 Ge–Se (3.14 Å) bonds per nm², for the two new faces together.", "The slab's two sides differ, so its energy and stress are their means, and any pair of numbers is in the order of the terminations.", "The slab is bare and stoichiometric. A learned potential (PET-OMat) chose its cut.", "The values leave out spin–orbit coupling.", "The remaining notes are on the crystal's structure and ground state.", "Without spin–orbit coupling, a narrow gap in r²SCAN+rVV10 of a compound of Sb, Te, Hg or Tl can be too wide as well as too narrow."], "caution": "Some of these results are doubtful; see the notes after them.", "structure": {"cell": {"a": 4.179, "c": 54.037}, "sites": [["Sn", "3a", 0, 0, 0], ["Ge", "3a", 0, 0, 0.1965], ["Ge", "3a", 0, 0, 0.3971], ["Ge", "3a", 0, 0, 0.5959], ["Ge", "3a", 0, 0, 0.7969], ["Te", "3a", 0, 0, 0.0909], ["Te", "3a", 0, 0, 0.2897], ["Te", "3a", 0, 0, 0.4907], ["Te", "3a", 0, 0, 0.8902], ["Se", "3a", 0, 0, 0.6934]], "relaxed_in": "r²SCAN+rVV10", "starting_structure": "a calculated one from the Materials Project", "slab": {"atoms": 20, "thickness_A": 36.0, "surface_cell": {"a": 4.18, "b": 4.18, "gamma": 120.0}}}, "values": {"mean_surface_energy_J_per_m2": null, "ionisation_energy_eV": null, "electron_affinity_eV": null}, "ground_state": {"method": "r²SCAN+rVV10", "program": "dft", "energy_above_hull_meV_per_atom": 33, "magnetic_order": "none"}, "notes_on_the_results": {"notes": ["As cut, the slab seems to have an electric field inside, from a polar cut or from charge that passes between its sides, and it wasn't relaxed. Another termination of this face needn't have one. Such a field tilts a slab's levels, and makes its energy depend on its thickness. So its figures are unreliable, and none is given as a value."], "on_the_method": {"known_error": "None applies, since it gives no value."}}, "run_times": {"this_property": ["The learned potential PET-OMat, first guess at the structure, which DFT may not use (10 atoms): 11 s on 4 vCPUs (AMD EPYC).", "The learned potential PET-OMat, screening and relaxations of candidate slabs, 6 runs (at most 128 atoms): from 24 s (1 face) to 3.1 min (14 faces) on 16 vCPUs, summing to 8.5 min.", "r²SCAN+rVV10 single point, 32 runs: from 12 s (20 atoms, 49 k-points, cell with vacuum) to 9.4 min (120 atoms, 21 k-points, cell with vacuum) on 16 vCPUs, summing to 61 min.", "r²SCAN+rVV10 single point, 6 runs: from 11 s (10 atoms, 98 k-points) to 44 s (10 atoms, 140 k-points) on 4 vCPUs (AMD EPYC), summing to 2.6 min.", "r²SCAN+rVV10 single point with band energies, 2 runs (10 atoms, bands at 1 k-point): 5 s (64 k-points) and 6 s (100 k-points) on 4 vCPUs (AMD EPYC).", "HSE06 single point with band energies (10 atoms, 64 k-points, bands at 6 k-points): 65 s on 16 vCPUs (AMD EPYC).", "Together these used 19 vCPU-hours.", "These runs were for 12 cuts of its faces together."]}}